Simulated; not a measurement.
{"fragment": "Si2H6", "formula": "Si2H6", "covered_by": "Si*, 18 in the cell, or 14.5 a nm²", "face": "tetragonal WSi₂(112)", "about": "Part of a network of reactions for the thermal atomic layer deposition of WSi2 on itself. The slab was cut from the crystal at rev-vdW-DF2's lattice (a = 3.226, c = 7.858 Å), and is 8.4 Å thick, with its lowest 57% of atoms held and Si outermost. In rev-vdW-DF2 it had the lowest surface energy of 19 endings of 9 low-index faces that aren't polar, each in its smallest cell, at chemical potentials midway between those of the film's equilibria with its two neighbouring solids. In rev-vdW-DF2's tests of this slab with Cl, CO and an adatom, a finer k-mesh than the energies' moved an energy of adsorption by up to 0.005 eV (0.3%), a wider cell (where the site was the same) by 0.04 eV (2.4%), and more held layers by 0.09 eV (5.5%), where the percentages are of those energies' mean size. Its outer atoms shift off their symmetric places, in patterns that lie within 0.02 eV a cell of one another. The film is taken to be this form of the crystal, though it may grow in another, or be amorphous.", "method": "Plane-wave PAW DFT in our DFT code. rev-vdW-DF2 made the structures and vibrations, from starts that learned potentials proposed, and r²SCAN+rVV10, optB88-vdW and RPBE are single points on those structures. optB88-vdW is close kin to rev-vdW-DF2, so their agreement shows little. RPBE has no dispersion, so it binds large fragments too weakly, to the slab and to each other. A star marks what is adsorbed. Energies are electronic, with no zero-point energy unless they say so. PET-MAD ran with D3 dispersion. The slab is W24Si60, with its lowest 48 atoms held, in a cell of 1.24 nm² by 27.5 Å, with a dipole correction. Its k-mesh is 2×2 shifted for structures and 3×3 for energies, which are extrapolated from a Gaussian smearing of 0.2 eV. Each energy had a search for lower electronic states. rev-vdW-DF2's also tested for a magnet, and the other methods have spin only where it found one. In a bond or a structure the slab's atoms are marked (s) and the layer's (l), and z is from the slab's highest atom under the layer alone. Atoms count as bonded within 1.22 times the sum of their covalent radii plus 0.1 Å, and hollows of different stacking aren't told apart. Wavenumbers are with the slab held still, so by the reduced mass the stretch of a bond to one of its atoms is too low, by up to about half where that atom is much the lighter. The layer is held still too, so the stretch of a heavy atom's bond to one of its light atoms can be several times too low. The layer serves as the surface. Its atoms stay near their places in the lowest arrangement found in which all touch the slab, and none of the slab's moves by over about 1.8 Å. Each energy is taken against that layer alone. Whatever the equation names is added to the whole layer. Whether such a layer would form, or last at a process's temperature, isn't tested here.", "the_layer_alone_in_rev-vdW-DF2": {"copies_by_their_bonds": {"Si to 1 Si": 7, "Si to 2 Si and 1 W": 6, "Si to 2 Si": 2, "Si to 1 Si and 1 W": 1, "Si to 3 Si and 1 W": 1, "Si to 3 Si": 1}, "contacts_of_bonding_length_between_copies": {"Si–Si": 27}, "it_rebuilds_the_face": "It moves atoms of the slab by up to about 1.4 Å."}, "known_errors": ["Against 9 binding energies of H, O and small molecules on Ru, Rh and Ir, derived from measurements, the mean absolute error was 0.33 eV (29% of the mean size) in rev-vdW-DF2, 0.49 (43%) in r²SCAN+rVV10, 0.33 (29%) in optB88-vdW and 0.29 (25%) in RPBE. In rev-vdW-DF2, all of them were too strong. RPBE's error is mostly that of NH₃ and two alkanes, which it binds too weakly or not at all. In rev-vdW-DF2, 7 differences between them of over 0.2 eV (0.61 on average) were 25% off, and 100% had the right sign. So rev-vdW-DF2 missed our pass mark (0.2 eV and 25%, with differences under 50% off and 85% right in sign). Trends between faces are barely tested. No measured case had a halogen, a precursor or a large ligand, or was on Mo or a compound.", "That check is of clean faces. Among spectators only two values were checked, water's binding among O on Ru and CO's barrier to burning among O on Rh (with 0.44 of a layer, against the measured 0.5), and the mean absolute error was 0.18 eV (20% of the mean size) in rev-vdW-DF2, 0.33 (37%) in r²SCAN+rVV10, 0.18 (21%) in optB88-vdW and 0.27 (30%) in RPBE. These are too few for a pass.", "A lower arrangement may exist. A fragment that is no step's reactant has seldom had such a start.", "Of 161 random states and tops on covered faces, a search twice as long from another seed found one lower by over 0.1 eV for 29 (18%), by 1.12 eV at most, and only a higher one for 25. It found one for 1 of the 2 that had none.", "In 14 random cases with no spin in the narrower cells, VASP's r²SCAN+rVV10 gave the saddles' heights over their two ends within 0.008 eV of this program's on average (1.0% of their mean size), and 0.04 eV at worst."], "search": "The learned potential PET-MAD relaxed 40 starts, and then 16 changes to the lowest. The starts brought the free molecule down onto the layer, so a lower form may lie behind a barrier. Another learned potential relaxed the lowest again, with more starts. DFT relaxed 6 of the proposed structures. The given state is from one that was taken from the path of a step.", "reaction": "Si2H6(g) → Si2H6*", "its_energy_eV": {"clean": {"rev-vdW-DF2": -0.39, "r²SCAN+rVV10": -0.38, "optB88-vdW": -0.46, "RPBE": 0.2}}, "in_rev-vdW-DF2": {"bonded": "no bond to the slab", "bonded_on_the_clean_face": "no bond to the slab", "bonds_to_the_slab_Å": "none, and the nearest contact is 2.84 Å", "own_bonds_Å": {"Si1–H2": 1.5, "Si1–H3": 1.5, "Si1–H4": 1.49, "Si1–Si5": 2.35, "Si5–H6": 1.5, "Si5–H7": 1.5, "Si5–H8": 1.5}, "bader_charge_e": -0.04, "bader_charges_e": {"Si1": 1.94, "H2": -0.66, "H3": -0.65, "H4": -0.64, "Si5": 1.92, "H6": -0.65, "H7": -0.64, "H8": -0.66}, "work_function_eV": {"the_layer_alone": 4.77, "with_it": 4.75}, "wavenumbers_cm-1": "33 39 54 58 75 103 155 354 367 414 588 598 796 874 891 899 910 913 2103 2126 2137 2142 2150 2154", "structure_Å": "Si1 0.00 0.00 4.87; H2 -0.44 1.02 3.87; H3 1.43 -0.33 4.61; H4 -0.11 0.60 6.23; Si5 -1.30 -1.96 4.75; H6 -2.76 -1.65 4.78; H7 -0.96 -2.84 5.90; H8 -1.01 -2.71 3.49"}, "doubts": ["Some of these results are doubtful; see the notes after them."], "notes_on_the_results": {"doubts": ["Si2H6* moves an atom of the slab or the layer by 1.23 Å, so it doesn't simply lie on the face as that was cut.", "In rev-vdW-DF2 3 of 6 starts of Si2H6* didn't stay as they were. The lowest of those moved an atom of the surface by 1.8 Å, 0.36 eV above the given state."]}, "run_times": ["a search for a fragment's layers with the learned potential PET-MAD (113 atoms): 3,032 s on 16 vCPUs (AMD EPYC).", "anneals by molecular dynamics, and relaxations with a learned potential, and not DFT (102 atoms): 103 s on one shared H100.", "relaxations with a learned potential, and not DFT, 2 runs (102 to 110 atoms): 2 to 18 s each on one shared H100.", "rev-vdW-DF2 relaxation of a slab in our DFT code, 11 runs (102 to 110 atoms): 54 to 637 s each on 16 vCPUs (AMD EPYC, Intel Xeon).", "rev-vdW-DF2 single point on a slab in our DFT code, with a search for lower electronic states, 4 runs (102 to 110 atoms): 28 to 348 s each on 16 vCPUs (AMD EPYC, Intel Xeon).", "a search for a fragment's poses with the learned potential PET-MAD (110 atoms): 375 s on 16 vCPUs (Intel Xeon).", "r²SCAN+rVV10 single point on a slab in our DFT code, with a search for lower electronic states, 2 runs (102 to 110 atoms): 154 to 265 s each on 16 vCPUs (AMD EPYC, Intel Xeon).", "optB88-vdW single point on a slab in our DFT code, with a search for lower electronic states, 2 runs (102 to 110 atoms): 43 to 45 s each on 16 vCPUs (AMD EPYC).", "RPBE single point on a slab in our DFT code, with a search for lower electronic states, 2 runs (102 to 110 atoms): 51 to 112 s each on 16 vCPUs (AMD EPYC, Intel Xeon).", "rev-vdW-DF2 force constants of an adsorbate by finite differences in our DFT code, 2 runs (110 atoms): 310 to 460 s each on 16 vCPUs (AMD EPYC, Intel Xeon)."]}